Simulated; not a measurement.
{"formula": "Mg2MnGaN4", "space_group": "Pmn2_1", "property": "refractive index and optical absorption", "method": {"name": "r²SCAN by independent particles, moved to HSE06's gap, without excitons, local fields, phonons or spin–orbit coupling", "program": "dft", "known_error": "We have no test on magnets, and in our tests on 54 other crystals with direct gaps over 1.2 eV, it missed the refractive index measured below the gap by 3% on average."}, "notes": ["HSE06 can hold up moments and open a false gap in a compound that is really a metal, as many with one d electron or a mixed valence are.", "The onsets share the error of HSE06's gap. In our tests on 44 magnetic insulators of 3d metals, HSE06 missed the measured gap, mostly an edge of absorption, by 0.7 eV on average, and was usually too wide.", "Coordinates of k are in the reciprocal axes of the conventional cell.", "The remaining notes are on the crystal's structure and ground state.", "r²SCAN can choose the wrong magnetic order, or give one to a crystal that really has none."], "caution": "Some of these results are doubtful; see the notes after them.", "values": {"refractive_index_at_long_wavelengths": 2.51, "electronic_permittivity": 6.32, "refractive_index_at_589_nm": 2.89, "refractive_index_at_589_nm_by_polarisation": {"along a": 2.93, "along b": 2.73, "along c": 3.01}, "birefringence_at_long_wavelengths": 0.126, "birefringence_at_589_nm": 0.282, "abbe_number": null, "onset_of_direct_absorption_at_1_per_μm_eV": 1.91, "onset_above_band_gap_eV": 0.31, "onset_of_direct_absorption_at_10_per_μm_eV": 2.61, "direct_absorption_at_589_nm_per_μm": 7.5, "efficiency_of_an_ideal_solar_cell_0.5_μm_thick_by_direct_absorption_percent": 20.0}, "structure": {"cell": {"a": 6.372, "b": 5.7, "c": 5.14}, "sites": [["Mg", "4b", 0.2486, 0.1726, 0], ["Mn", "2a", 0, 0.6675, 0.0063], ["Ga", "2a", 0, 0.3468, 0.5048], ["N", "2a", 0, 0.3778, 0.8832], ["N", "2a", 0, 0.6539, 0.3491], ["N", "4b", 0.2375, 0.8174, 0.9087]], "relaxed_in": "r²SCAN", "starting_structure": "a calculated one from the Alexandria database"}, "ground_state": {"method": "r²SCAN", "program": "dft", "energy_above_hull_meV_per_atom": 135, "magnetic_order": "ferromagnetic"}, "notes_on_the_results": {"notes": ["Every transition is moved up by 1.02 eV, which makes the least direct gap 1.83 eV, as in HSE06. The band gap in HSE06 is 1.60 eV, and without phonons nothing is absorbed between the two.", "The transition across r²SCAN's least direct gap, at the zone-boundary point k = (0, 0.5, 0), is weak: its Kane energy 2|p|²/m is 0.08 eV, as a mean over polarisations (0.24 along a, 0.00 along b and 0.00 along c). No transition at that point up to 3.0 eV higher has a mean Kane energy of 1 eV.", "Some polarisation reaches 1 per μm at 1.86 eV, and at 2.05 eV all of them do, a spread of 0.19 eV. By axis, it is first reached at 1.86 eV along a, 2.05 eV along b and 2.01 eV along c.", "Up to 9 eV, the mean ε₂, smoothed by 0.1 eV, has peaks of 2.5 at 2.8 eV, 2.4 at 3.6 eV and 8.6 at 5.8 eV.", "Light of 589 nm lies above the direct gap, so the index there is the real part of a complex one, which we haven't tested and which can change fast with the wavelength. The mean index rises by 0.0262 from 656 to 486 nm, for an Abbe number of 71.6, which doesn't count, since the crystal absorbs at or near those wavelengths.", "Sunlight (AM1.5G) offers 25.4 mA/cm² above the band gap of 1.60 eV, of which a film 500 nm thick on a mirror, with no reflection at its front, absorbs 16.8 by direct transitions. With only the radiative loss of a perfect absorber with that gap, a film's efficiency would be 20.0%. That is as uncertain as the absorption near the edge.", "The shift exceeds the gap that it corrects, so the strength of the absorption near the edge is uncertain. Where that absorption is strong, the index is uncertain too, even at long wavelengths. In a magnet one shift for all transitions is crude, and those within an ion's own shell, which colour many such crystals, are missing.", "The remaining notes are on the crystal's structure and ground state.", "The gap depends on the magnetic order: on the k-points of the final runs in r²SCAN, an order with opposed spins at +1.1 meV per Mn has a gap about 0.7 eV wider than the given order's.", "Without a U, the gap in r²SCAN of a compound with moments on an open d shell can be several times too narrow."]}, "run_times": {"this_property": ["HSE06 single point with band energies (16 atoms, 54 k-points, bands at 5 k-points, spin-polarised): 54 s on 16 vCPUs (AMD EPYC).", "r²SCAN single point with independent-particle optics (16 atoms, 240 k-points, 120-point k-mesh for the optics, 124 bands, k·p interpolation between the k-points, spin-polarised): 55 s on 16 vCPUs (AMD EPYC).", "r²SCAN single point with independent-particle optics (16 atoms, 240 k-points, 1 k-point for the optics, 31 empty bands, spin-polarised): 42 s on 16 vCPUs (AMD EPYC).", "Together these used 40 vCPU-minutes."]}}